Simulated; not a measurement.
{"formula": "BaLaAuTe3", "space_group": "P2_1/m", "property": "effective masses", "method": {"name": "r²SCAN+rVV10 without spin–orbit coupling or phonons, as the bare bands' conductivity masses, averaged over each edge's carriers at 300 K", "program": "The DFT code and BoltzTraP2 26.3.1", "known_error": "In our tests against HSE06 with spin–orbit coupling, r²SCAN's mean masses were 8% off for the electrons of 12 semiconductors and 13% off for the holes of nine, which were mostly too light."}, "notes": ["A carrier's mass is the harmonic mean over directions.", "The distance to the next band is the least at one k-point, among the states within 0.1 eV of the edge.", "Spin–orbit coupling on its heavy atoms can change the masses markedly.", "Coordinates of k are in the reciprocal axes of the conventional cell.", "The remaining notes are on the crystal's structure and ground state.", "Without spin–orbit coupling, a narrow gap in r²SCAN+rVV10 of a compound of Sb, Te, Hg or Tl can be too wide as well as too narrow."], "caution": "The crystal's structure or ground state is in some doubt; see the notes after the results.", "values": {"electron_mass_mₑ": 0.46, "electron_masses_by_direction_mₑ": {"along b": 0.3, "at 5° from a": 0.37, "at 5° from the normal to the ab plane": 2.0}, "electron_density_of_states_mass_mₑ": 0.56, "effective_density_of_conduction_states_at_300_K_per_cm3": 1e+19, "conduction_bottom_at": "zone-boundary point k = (0, 0, 0.5)", "distance_to_the_next_conduction_band_eV": 0.37, "hole_mass_mₑ": 0.7, "hole_masses_by_direction_mₑ": {"along b": 0.26, "at 13° from the normal to the bc plane": 2.6, "at 13° from c": 11}, "hole_density_of_states_mass_mₑ": 1.5, "effective_density_of_valence_states_at_300_K_per_cm3": 4.6e+19, "valence_top_at": "Γ", "distance_to_the_next_valence_band_eV": 0.28}, "structure": {"cell": {"a": 9.406, "b": 4.562, "c": 10.108, "beta": 103.81}, "sites": [["Ba", "2e", 0.1906, 0.25, 0.2484], ["La", "2e", 0.6793, 0.25, 0.1658], ["Au", "2e", 0.0938, 0.25, 0.5907], ["Te", "2e", 0.0919, 0.25, 0.8678], ["Te", "2e", 0.5628, 0.25, 0.8342], ["Te", "2e", 0.7664, 0.25, 0.4853]], "relaxed_in": "r²SCAN+rVV10", "starting_structure": "a calculated one from the Alexandria database"}, "ground_state": {"method": "r²SCAN+rVV10", "program": "dft", "energy_above_hull_meV_per_atom": 41, "magnetic_order": "none"}, "notes_on_the_results": {"notes": ["The remaining notes are on the crystal's structure and ground state.", "The crystal lies 41 meV per atom above another structure of this formula, one from OQMD in space group Pnma."]}, "run_times": {"this_property": ["r²SCAN+rVV10 single point with band energies, 6 runs (12 atoms, 60 k-points): from 14 s (bands at 44 k-points) to 72 s (bands at 320 k-points) on 16 vCPUs (Intel Xeon), summing to 3.5 min.", "BoltzTraP2, band interpolation and Boltzmann transport (12 atoms, 4 bands, 659 irreducible k-points): 19 s on 4 vCPUs (Intel Xeon).", "Together these used 57 vCPU-minutes."]}}